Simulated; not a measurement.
{"formula": "Cu2HgI3Br", "space_group": "Cm", "property": "effective masses", "method": {"name": "r²SCAN+rVV10 without spin–orbit coupling or phonons, as the bare bands' conductivity masses, averaged over each edge's carriers at 300 K", "program": "The DFT code and BoltzTraP2 26.3.1"}, "notes": ["A carrier's mass is the harmonic mean over directions.", "The distance to the next band is the least at one k-point, among the states within 0.1 eV of the edge.", "Spin–orbit coupling on its heavy atoms can change the masses markedly.", "The remaining notes are on the crystal's structure and ground state.", "r²SCAN binds monovalent Cu in halides too weakly against divalent Cu and the metal, by 0.3 to 0.5 eV for each Cu atom in our tests against measurement. So it makes the real CuCl, CuBr and CuI unstable, and halides with less Cu too stable.", "r²SCAN+rVV10 puts Cu's and Ag's filled d levels too high, so such a compound's gap is typically 1 to 2 eV too narrow, and can close."], "caution": "Some of these results are doubtful; see the notes after them.", "structure": {"cell": {"a": 8.392, "b": 8.389, "c": 7.351, "beta": 123.77}, "sites": [["Cu", "4b", 0, 0.2446, 0], ["Hg", "2a", 0.0033, 0, 0.5073], ["I", "2a", 0.4071, 0, 0.7636], ["I", "4b", 0.3701, 0.2252, 0.2452], ["Br", "2a", 0.8757, 0, 0.7789]], "relaxed_in": "r²SCAN+rVV10", "starting_structure": "a calculated one from the Open Quantum Materials Database"}, "values": {"electron_mass_mₑ": 0.26, "electron_masses_by_direction_mₑ": {"along b": 0.19, "at 4° from a": 0.29, "at 4° from the normal to the ab plane": 0.34}, "electron_density_of_states_mass_mₑ": 0.24, "effective_density_of_conduction_states_at_300_K_per_cm3": 3e+18, "conduction_bottom_at": "Γ", "distance_to_the_next_conduction_band_eV": 2.22, "hole_mass_mₑ": 1.1, "hole_masses_by_direction_mₑ": {"at 9° from [10−1]": 0.69, "along b": 1.2, "along [101]": 2.3}, "hole_density_of_states_mass_mₑ": 1.7, "effective_density_of_valence_states_at_300_K_per_cm3": 5.8e+19, "valence_top_at": "Γ", "distance_to_the_next_valence_band_eV": 0.0}, "ground_state": {"method": "r²SCAN+rVV10", "program": "dft", "energy_above_hull_meV_per_atom": 19, "magnetic_order": "none"}, "notes_on_the_results": {"notes": ["The gap of these bands, 0.75 eV, is well under HSE06's with spin–orbit coupling, 1.51, so a light band's mass is probably too light."], "on_the_method": {"known_error": "These bands' gap is far from HSE06's, which our tests don't cover, and a light band's mass can then be off by a factor of two or more."}}, "run_times": {"this_property": ["r²SCAN+rVV10 single point with band energies, 5 runs (7 atoms, 120 k-points): from 12 s (bands at 72 k-points) to 40 s (bands at 320 k-points) on 16 vCPUs (Intel Xeon), summing to 2.3 min.", "r²SCAN+rVV10 single point with band energies (7 atoms, 120 k-points, bands at 13 k-points): 28 s on 4 vCPUs (Intel Xeon).", "BoltzTraP2, band interpolation and Boltzmann transport (7 atoms, 4 bands, 603 irreducible k-points): 31 s on 4 vCPUs (AMD EPYC).", "Together these used 41 vCPU-minutes."]}}